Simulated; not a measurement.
{"formula": "Sc5Ru4Pd", "space_group": "P4/mmm", "property": "electric field gradients and quadrupole couplings", "method": {"name": "r²SCAN", "program": "our DFT code", "known_error": "In our tests on 74 crystals, 83 quadrupole couplings of various elements lay typically 10% from the measured ones, and within 25% four times in five, though small ones can be far off."}, "notes": ["The gradients are for atoms at rest. Vzz is the tensor's principal value of largest size. A coupling is the size of eQVzz/h, for the isotope's tabulated quadrupole moment Q (Stone, IAEA, INDC(NDS)-0833, 2021). A site's number counts its element's sites in the structure's order.", "The gradient at Pd is what is left of large parts that cancel. In our repeats of gradients over 0.3 × 10²¹ V/m² that passed our other checks, our DFT code's and VASP's sizes differed by over a quarter at 3 of 36 sites of Pd and 12 of 55 of Pt."], "caution": "Some of these results are doubtful; see the notes after them.", "structure": {"cell": {"a": 3.219, "c": 15.976}, "sites": [["Sc", "1a", 0, 0, 0], ["Sc", "2g", 0, 0, 0.1976], ["Sc", "2g", 0, 0, 0.3928], ["Ru", "2h", 0.5, 0.5, 0.0999], ["Ru", "2h", 0.5, 0.5, 0.3009], ["Pd", "1d", 0.5, 0.5, 0.5]], "relaxed_in": "r²SCAN", "starting_structure": "a calculated one from the Alexandria database"}, "values": {"sites": {"Sc1": {"Vzz_1e21_V_per_m2": 0.15, "asymmetry": 0.0, "Vzz_axis": "along c", "isotope": "45Sc", "quadrupole_coupling_size_MHz": 0.824, "highest_NQR_line_MHz": 0.177}, "Sc2": {"Vzz_1e21_V_per_m2": -0.04}, "Sc3": {"Vzz_1e21_V_per_m2": 1.08, "asymmetry": 0.0, "Vzz_axis": "along c", "isotope": "45Sc", "quadrupole_coupling_size_MHz": 5.76, "highest_NQR_line_MHz": 1.23}, "Ru1": {"Vzz_1e21_V_per_m2": -0.69, "asymmetry": 0.0, "isotope": "101Ru", "quadrupole_coupling_size_MHz": 7.66, "highest_NQR_line_MHz": 2.3}, "Ru2": {"Vzz_1e21_V_per_m2": 2.54, "asymmetry": 0.0, "isotope": "101Ru", "quadrupole_coupling_size_MHz": 28.2, "highest_NQR_line_MHz": 8.46}, "Pd": {"Vzz_1e21_V_per_m2": -5.34, "asymmetry": 0.0, "isotope": "105Pd", "quadrupole_coupling_size_MHz": 85.3, "highest_NQR_line_MHz": 25.6}}}, "ground_state": {"method": "r²SCAN", "program": "our DFT code", "energy_above_hull_meV_per_atom": 4, "magnetic_order": "none"}, "notes_on_the_results": {"notes": ["At Sc1, a coarser mesh of k-points changes the gradient by 22%.", "At Sc2, a coarser mesh of k-points changes the gradient by 30%.", "At Ru1, Ru2 and Pd, a coarser mesh of k-points may change the gradient by up to a quarter, or by 0.04 × 10²¹ V/m² where it is small.", "At Sc2 the asymmetry comes out as 0.00, with Vzz along c, and 45Sc's coupling and highest NQR line as 0.197 and 0.042 MHz. Only Vzz is given as a value, and it shows only that the gradient is near zero, since in a metal so small a one may be mostly the k-mesh's noise."]}, "run_times": {"this_property": ["Our DFT code, r²SCAN single point with electric field gradients, 2 runs (10 atoms): 10 s (1,176 k-points) and 16 s (2,400 k-points) on 16 vCPUs (AMD EPYC)."]}}